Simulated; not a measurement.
{"property": "hyperfine couplings of a paramagnetic defect, as ESR and ENDOR would see them", "host": "α-Al₂O₃", "formula": "Al2O3", "defect": "Hf on a site of Al next to Si on a site of Al", "symbol": "Hf_Al–Si_Al", "charge": 1, "spin_S": "1/2", "method": "Every coupling is calculated by DFT, and not measured, in the plane-wave PAW program VASP 6.6.1 (a patched build), with the tensors as in Szász, Hornos, Marsman and Gali (Phys. Rev. B 88, 075202). Each is under its method's name: the screened hybrid HSE06; DD-PBE0, an unscreened hybrid with a share of 1/ε∞ = 0.322 of exact exchange (with ε∞ from r²SCAN in our DFT code); the meta-GGA r²SCAN; or the GGA PBEsol. With less exact exchange a trapped carrier tends to spread further. The cell has 190 sites, on r²SCAN's lattice from our DFT code, with the Γ point alone, a cutoff of 400 eV and the PAW files Al_GW, Hf_sv, O and Si_GW. The starting structure and the spin came from an earlier search over sites, shapes and spins, in r²SCAN and HSE06 in our DFT code. HSE06 relaxed it at that spin, aiming at forces under 0.05 eV/Å. Each method was then made self-consistent at that one structure and spin, from HSE06's orbitals. The contact term includes VASP's perturbative term for the core's polarisation at O, which VASP finds with a GGA's potential in every method. It leaves out the frozen core's polarisation at Al, Hf and Si. No quadrupole coupling is given for Hf, as the field gradient there depends too much on the PAW file or on spin–orbit coupling. The calculation is scalar-relativistic, with no spin–orbit coupling, and so has no g shift and no orbital term. It has no vibrations either. Nuclear spins, moments and abundances are from EasySpin's table, after Stone (IAEA INDC(NDS)-0658 and 0650).", "lab_check": "For nuclei other than transition-metal guests' own, the method passed its check against 73 measured couplings of 45 centres: HSE06's median error in a coupling's size was 7%, with 65 within 30%. DD-PBE0's was 7%, r²SCAN's 10% and PBEsol's 19%. HSE06's median error in 16 measured quadrupole couplings' sizes was 8%, and 58 of 71 centres had the point group of their source's model. Signs weren't checked, and many of the measured values were read from abstracts or from others' tables. Another 8 measured centres have no finished calculation.", "known_error": "In tests in HSE06 on a few centres, the largest coupling of the atom with the most spin changed by up to 7% in a cell twice as large (5 centres, in SiC, AlN, Si₃N₄ and HfO₂), by up to 3% with a higher cutoff and finer grids (9 centres), and by under 1% when relaxed further (10). In the first two of those tests, weaker couplings changed by up to 11% and 6%. All of those were at the Γ point. For five more centres in smaller cells of InGaZnO₄, In₂O₃ and ZnO, three of them at a mean-value point, the higher cutoff and finer grids changed none by over 4%. In narrower gaps the spin reaches further, and the errors are larger: for Se⁺ in Si, in PBEsol, 512 sites on a mesh changed the nearest Si's coupling by about 20%, and a weaker one by over a factor of two. Each PAW file was tested on a few small radicals or free ions, against all-electron X2C in PySCF in the same functional, with the coupling's operator by our own code. Each isotope below has VASP's error in a for the worst test with s-like spin, and for the worst with pure p or d spin, whose a comes from polarisation alone, where there was such a test. Those errors are percentages of the all-electron HSE06 value, and a positive one lies on the side away from zero. With p or d spin, much of r²SCAN's and PBEsol's difference from HSE06 in a is this error in the core's treatment, so b and the atoms' spins compare the functionals more fairly. The field gradients weren't tested in that way. Quadrupole couplings of B, Zn, Ga, Ge and In may be somewhat off. Searching 61 defects again, with three times the random moves, found a lower state at 7 of their 183 stable charges (4%).", "definitions": "Couplings are for H = S·A·I, with the state's whole spin S, and include the sign of the isotope's magnetic moment. The isotropic part a is the contact term. The axial part b is half of the dipolar principal value of largest size, so an axial tensor has a + 2b along its axis and a − b across it. At g = 2, 28.0 MHz splits a line by 1 mT. Vzz is the electric field gradient's principal value of largest size, and η is |Vxx − Vyy|/|Vzz|. In the methods other than HSE06, b and Vzz are from the principal values whose axes lie nearest to HSE06's. An atom's spin is the net spin, in electrons, of all the space that is nearer to it than to any other atom, so a vacancy's is shared among its neighbours. The parts by angular momentum are those within its PAW sphere, which misses much of a diffuse orbital and can take in some of a neighbour's. Places are in Å from the defect's middle. They and the axes are in the Cartesian frame of the primitive cell below. A small v is a vacancy.", "notes": ["In the search this charge was never the lowest, at any Fermi level in the gap, so it would be seen only out of equilibrium, as after light or irradiation.", "The quadrupole coupling of Al may be somewhat too small, through its PAW file."], "structure_in_HSE06": {"in_words": "One Hf lies on a 6-fold site of Al, with 6 O at 2.04 to 2.07 Å. One Si lies on a 6-fold site of Al, with 3 O at 1.68 Å. Those two atoms are 2.70 Å apart.", "atoms_as_element_x_y_z_spin": ["Hf 0.00 0.00 1.35 0.12", "Si 0.00 0.00 -1.35 0.42", "O 1.58 0.09 -1.93 0.02", "O -0.86 1.32 -1.93 0.02", "O -0.71 -1.41 -1.93 0.02", "O 0.86 1.52 0.29 0.11", "O 0.88 -1.50 0.29 0.11", "O -1.74 -0.02 0.29 0.11", "O -0.77 1.58 2.45 0.00", "O 1.75 -0.13 2.45 0.00", "O -0.99 -1.46 2.45 0.00"]}, "spin_on_all_atoms_by_element": {"HSE06": {"Al": 0.02, "Hf": 0.12, "O": 0.44, "Si": 0.42}, "DD-PBE0": {"Al": 0.01, "Hf": 0.12, "O": 0.44, "Si": 0.43}, "r²SCAN": {"Al": 0.02, "Hf": 0.12, "O": 0.44, "Si": 0.42}, "PBEsol": {"Al": 0.03, "Hf": 0.12, "O": 0.47, "Si": 0.39}}, "isotopes": {"²⁹Si": {"I": "1/2", "γ/2π_MHz/T": -8.465, "natural_abundance_percent": 4.6832, "tests_on_radicals": {"with s-like spin": {"all_electron_a_in_HSE06_MHz": -416, "VASP's_error_percent": {"HSE06": 1, "r²SCAN": -5, "PBEsol": 2}}, "with pure p spin": {"all_electron_a_in_HSE06_MHz": -145, "VASP's_error_percent": {"HSE06": 3, "r²SCAN": -15, "PBEsol": 8}}, "VASP's_error_in_b_in_HSE06_percent": -1}}, "¹⁷⁷Hf": {"I": "7/2", "γ/2π_MHz/T": 1.728, "Q_barn": 3.37, "natural_abundance_percent": 18.6, "tests_on_radicals": {"with pure d spin": "none", "with s-like spin": {"all_electron_a_in_HSE06_MHz": 511, "VASP's_error_percent": {"HSE06": 10, "r²SCAN": 10, "PBEsol": 12}}, "VASP's_error_in_b_in_HSE06_percent": -7}}, "¹⁷O": {"I": "5/2", "γ/2π_MHz/T": -5.774, "Q_barn": -0.0256, "natural_abundance_percent": 0.038, "tests_on_radicals": {"with s-like spin": {"all_electron_a_in_HSE06_MHz": -275, "VASP's_error_percent": {"HSE06": 3, "r²SCAN": 15, "PBEsol": 6}}, "with pure p spin": {"all_electron_a_in_HSE06_MHz": -58.8, "VASP's_error_percent": {"HSE06": 5, "r²SCAN": 69, "PBEsol": 19}}, "VASP's_error_in_b_in_HSE06_percent": 2}}, "²⁷Al": {"I": "5/2", "γ/2π_MHz/T": 11.103, "Q_barn": 0.1466, "natural_abundance_percent": 100.0, "tests_on_radicals": {"with s-like spin": {"all_electron_a_in_HSE06_MHz": 640, "VASP's_error_percent": {"HSE06": -1, "r²SCAN": -5, "PBEsol": 0}}, "with pure p spin": {"all_electron_a_in_HSE06_MHz": -118, "VASP's_error_percent": {"HSE06": 4, "r²SCAN": 11, "PBEsol": -4}}, "VASP's_error_in_b_in_HSE06_percent": 0}}}, "about_the_shells": "No symmetry was imposed on the runs. The approximate point group has those of the crystal's operations that keep the nearby atoms within 0.07 Å (0.2 Å in a flexible network, if its bonds match), and the main spins and their couplings within 15%, in HSE06 or on a mesh if one was run. Spins and tensors are averaged over it, since the supercell and its k-point often have less symmetry than the defect. Where they split like nuclei by more than that, the group found is too low. A shell is the nuclei of one element that lie about as far from the defect's middle and whose principal values match within about 5% of the largest, by symmetry or by chance. Its values are their mean, and its place, neighbours and axis are those of one of them. Only the defect's own atoms, those with the most spin and the most strongly coupled are given, and none that lies nearly as close to the defect's image in the next cell. The values are for one frozen structure, whose spin can be gathered on fewer atoms than ESR finds. A real centre that hops or tunnels between like distortions shows their average, and one on another of the host's sites may differ.", "approximate_point_group": "C3", "shells": [{"nucleus": "²⁹Si", "count": 1, "role": "the defect's own and the one with the most spin in HSE06", "place_Å": "0.00 0.00 -1.35", "neighbours": "3 O at 1.68 Å", "spin_on_each_atom": {"HSE06": 0.421, "DD-PBE0": 0.429, "r²SCAN": 0.423, "PBEsol": 0.387}, "spin_in_its_sphere_in_HSE06": {"s": 0.14, "p": 0.136, "d": 0.016}, "isotropic_a_MHz": {"HSE06": -1336, "DD-PBE0": -1354, "r²SCAN": -1329, "PBEsol": -1273}, "axial_b_MHz": {"HSE06": -48.6, "DD-PBE0": -50.0, "r²SCAN": -48.3, "PBEsol": -42.5}, "principal_values_in_HSE06_MHz": [-1433, -1287, -1287], "axis_of_b_in_HSE06": "0.00 0.00 1.00"}, {"nucleus": "¹⁷⁷Hf", "count": 1, "role": "the defect's own", "place_Å": "0.00 0.00 1.35", "from_the_nearest_atom_with_the_most_spin_Å": 2.7, "neighbours": "6 O at 2.04 to 2.07 Å", "spin_on_each_atom": {"HSE06": 0.118, "DD-PBE0": 0.116, "r²SCAN": 0.119, "PBEsol": 0.123}, "spin_in_its_sphere_in_HSE06": {"s": 0.001, "p": 0.002, "d": 0.099}, "isotropic_a_MHz": {"HSE06": 0.3, "DD-PBE0": -0.18, "r²SCAN": -5.01}, "axial_b_MHz": {"HSE06": 4.17, "DD-PBE0": 4.15, "r²SCAN": 3.98, "PBEsol": 4.56}, "principal_values_in_HSE06_MHz": [8.64, -3.87, -3.87], "axis_of_b_in_HSE06": "0.00 0.00 1.00"}, {"nucleus": "¹⁷O", "count": 3, "place_Å": "-1.74 -0.02 0.29", "from_the_nearest_atom_with_the_most_spin_Å": 2.39, "neighbours": "2 Al at 1.80 to 1.81 Å and 1 Hf at 2.04 Å", "spin_on_each_atom": {"HSE06": 0.112, "DD-PBE0": 0.111, "r²SCAN": 0.111, "PBEsol": 0.114}, "spin_in_its_sphere_in_HSE06": {"s": 0.007, "p": 0.079}, "isotropic_a_MHz": {"HSE06": -64.2, "DD-PBE0": -66.7, "r²SCAN": -70.8, "PBEsol": -55.0}, "core's_part_of_a_in_HSE06_MHz": 13.2, "axial_b_MHz": {"HSE06": -17.0, "DD-PBE0": -17.1, "r²SCAN": -17.2, "PBEsol": -16.6}, "principal_values_in_HSE06_MHz": [-98.2, -47.3, -46.9], "axis_of_b_in_HSE06": "0.76 -0.09 -0.65", "quadrupole_coupling_eQVzz/h_MHz": {"HSE06": -2.65, "DD-PBE0": -2.67, "r²SCAN": -2.54, "PBEsol": -2.43}, "η_in_HSE06": 0.67}, {"nucleus": "¹⁷O", "count": 3, "place_Å": "-0.86 1.32 -1.93", "from_the_nearest_atom_with_the_most_spin_Å": 1.68, "neighbours": "1 Si at 1.68 Å and 3 Al at 1.91 to 2.10 Å", "spin_on_each_atom": {"HSE06": 0.025, "DD-PBE0": 0.025, "r²SCAN": 0.023, "PBEsol": 0.025}, "spin_in_its_sphere_in_HSE06": {"s": 0.003, "p": 0.017}, "isotropic_a_MHz": {"HSE06": -28.0, "DD-PBE0": -28.1, "r²SCAN": -28.2, "PBEsol": -28.9}, "core's_part_of_a_in_HSE06_MHz": 2.68, "axial_b_MHz": {"HSE06": -4.44, "DD-PBE0": -4.5, "r²SCAN": -4.34, "PBEsol": -4.14}, "principal_values_in_HSE06_MHz": [-36.9, -23.7, -23.5], "axis_of_b_in_HSE06": "0.42 -0.59 0.69", "quadrupole_coupling_eQVzz/h_MHz": {"HSE06": -3.45, "DD-PBE0": -3.48, "r²SCAN": -3.37, "PBEsol": -3.21}, "η_in_HSE06": 0.83}, {"nucleus": "²⁷Al", "count": 3, "place_Å": "0.01 2.89 1.13", "from_the_nearest_atom_with_the_most_spin_Å": 3.8, "neighbours": "6 O at 1.81 to 2.01 Å", "spin_on_each_atom": {"HSE06": 0.003, "DD-PBE0": 0.003, "r²SCAN": 0.003, "PBEsol": 0.004}, "spin_in_its_sphere_in_HSE06": {"s": 0.001, "p": 0.001, "d": 0.001}, "isotropic_a_MHz": {"HSE06": 9.37, "DD-PBE0": 8.67, "r²SCAN": 9.81, "PBEsol": 12.4}, "axial_b_MHz": {"HSE06": 0.91, "DD-PBE0": 0.9, "r²SCAN": 0.91, "PBEsol": 0.94}, "principal_values_in_HSE06_MHz": [11.2, 8.69, 8.23], "axis_of_b_in_HSE06": "-0.55 0.78 0.29", "quadrupole_coupling_eQVzz/h_MHz": {"HSE06": -4.11, "DD-PBE0": -4.16, "r²SCAN": -3.94, "PBEsol": -3.93}, "η_in_HSE06": 0.95}, {"nucleus": "²⁷Al", "count": 3, "place_Å": "-2.41 1.37 -3.27", "from_the_nearest_atom_with_the_most_spin_Å": 3.37, "neighbours": "6 O at 1.83 to 2.05 Å", "spin_on_each_atom": {"HSE06": 0.002, "DD-PBE0": 0.002, "r²SCAN": 0.002, "PBEsol": 0.002}, "spin_in_its_sphere_in_HSE06": {"p": 0.001}, "isotropic_a_MHz": {"HSE06": 3.86, "DD-PBE0": 3.55, "r²SCAN": 3.95, "PBEsol": 5.46}, "axial_b_MHz": {"HSE06": 0.51, "DD-PBE0": 0.5, "r²SCAN": 0.49, "PBEsol": 0.52}, "principal_values_in_HSE06_MHz": [4.87, 3.4, 3.31], "axis_of_b_in_HSE06": "0.74 -0.11 0.67", "quadrupole_coupling_eQVzz/h_MHz": {"HSE06": 3.88, "DD-PBE0": 3.92, "r²SCAN": 3.71, "PBEsol": 3.73}, "η_in_HSE06": 0.08}, {"nucleus": "¹⁷O", "count": 3, "place_Å": "-3.15 -0.13 2.46", "from_the_nearest_atom_with_the_most_spin_Å": 4.95, "neighbours": "4 Al at 1.86 to 1.98 Å", "spin_on_each_atom": {"HSE06": 0.004, "DD-PBE0": 0.004, "r²SCAN": 0.004, "PBEsol": 0.005}, "spin_in_its_sphere_in_HSE06": {"p": 0.003}, "isotropic_a_MHz": {"HSE06": -3.07, "DD-PBE0": -2.92, "r²SCAN": -3.6, "PBEsol": -3.95}, "core's_part_of_a_in_HSE06_MHz": 0.45, "axial_b_MHz": {"HSE06": -0.73, "DD-PBE0": -0.7, "r²SCAN": -0.78, "PBEsol": -0.87}, "principal_values_in_HSE06_MHz": [-4.52, -2.37, -2.32], "axis_of_b_in_HSE06": "-0.53 -0.04 0.85", "quadrupole_coupling_eQVzz/h_MHz": {"HSE06": 2.94, "DD-PBE0": 2.95, "r²SCAN": 2.83, "PBEsol": 2.75}, "η_in_HSE06": 0.43}, {"nucleus": "²⁷Al", "count": 3, "place_Å": "-2.47 1.39 -0.57", "from_the_nearest_atom_with_the_most_spin_Å": 2.94, "neighbours": "6 O at 1.80 to 2.10 Å", "spin_on_each_atom": {"HSE06": 0.0, "DD-PBE0": -0.001, "r²SCAN": 0.0, "PBEsol": 0.0}, "isotropic_a_MHz": {"HSE06": -3.02, "DD-PBE0": -3.11, "r²SCAN": -2.98, "PBEsol": -2.94}, "axial_b_MHz": {"HSE06": 0.58, "DD-PBE0": 0.58, "r²SCAN": 0.58, "PBEsol": 0.55}, "principal_values_in_HSE06_MHz": [-3.81, -3.38, -1.87], "axis_of_b_in_HSE06": "0.85 -0.52 0.00", "quadrupole_coupling_eQVzz/h_MHz": {"HSE06": -5.2, "DD-PBE0": -5.24, "r²SCAN": -5.0, "PBEsol": -5.02}, "η_in_HSE06": 0.83}], "agreement_between_methods": {"about": "Each is against HSE06. The overlap is 1 − Σ|s − s′|/Σ(|s| + |s′|) over all atoms, and is 1 where their spins are the same. The counts and the mean are over the shells above that have a principal value of 5 MHz or more in HSE06, and the mean is of the changes' sizes, in the principal value whose axis lies nearest to that of HSE06's largest.", "DD-PBE0": {"overlap_of_the_atoms'_spins": 0.99, "shells_with_the_same_sign_of_a": "4 of 5", "same_strongest_shell": true, "mean_change_in_the_largest_principal_value_percent": 3}, "r²SCAN": {"overlap_of_the_atoms'_spins": 0.99, "shells_with_the_same_sign_of_a": "4 of 5", "same_strongest_shell": true, "mean_change_in_the_largest_principal_value_percent": 16}, "PBEsol": {"overlap_of_the_atoms'_spins": 0.97, "shells_with_the_same_sign_of_a": "5 of 5", "same_strongest_shell": true, "mean_change_in_the_largest_principal_value_percent": 19}}, "host_crystal": {"space_group": "R-3c", "primitive_cell_Å": ["-4.7596 0.0000 0.0000", "2.3798 -4.1219 0.0000", "-2.3798 1.3740 4.3321"], "supercell_matrix": [[-2, -3, -1], [0, 2, -1], [3, 0, -1]], "nearest_image_Å": 12.7}, "run_times": ["a rough start in PBEsol or PBEsol+U, an HSE06 relaxation, and the couplings in HSE06 and then in the three other methods, in VASP (190 atoms): 3,691 s on 16 vCPUs (AMD EPYC)."]}